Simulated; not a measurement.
{"material": "amorphous SiO₂/largely crystalline HfO₂ with an oxide layer of 75% Ca and 25% Sn", "family": "dipole layers between amorphous silica and largely crystalline hafnia", "design": {"dopant": "Sn", "codopant": "Ca", "share": 75}, "added_cations_1e14_per_cm2": {"Ca": 5.44, "Sn": 1.81}, "method": "Learned potentials made this structure. NEP89 quenched the two films, and PET-MAD relaxed them, and then, with every mass set to 25 u, melted the middle of the stack at 5000 K, held it at 3200 K for 4.5 ps, cooled it to 1400 K in 9 ps and then to 100 K, and relaxed it. r²SCAN at 500 eV (PAW, Γ point, dipole correction) then relaxed it for up to 12 steps, towards 0.12 eV/Å. Atoms tagged 0 stayed where the potentials put them, and those tagged 2 moved as one body. The undoped stacks' and crystalline oxides' values were calculated beforehand in the DFT code, with the same PAW files. A threshold shift is the vacuum step of a blank, which is the same stack with a layer of HfO₂, less this stack's.", "check_against_measurements": "This method missed its check: for six elements, differences between mean shifts were 0.32 V off, where 0.25 was allowed and predicting no change gives 0.44. That supports a large change's direction, and not its size. The other quantities are unchecked. No measured shift was compared for Ca. No measured shift was compared for Sn.", "limits": "There is no silicon channel, gate metal or fixed charge, and the layer was put at the interface by hand. The potentials have no explicit long-range electrostatics. PET-MAD's energies favour large dipoles more than r²SCAN's do, so it probably exaggerates differences between layers. The slab's free faces can set its gap. The melt's height is fixed by an assumed volume for each oxide, which the added thickness mostly repeats.", "note": "This is one small glass. Its step scatters from glass to glass by 0.6 to 1.2 V, depending on the layer, so only the mean of many is a prediction. A state's shares are as the DFT code divides it among the atoms, and another division would give other shares.", "zero_of_the_shifts": "The blank only adds HfO₂ to HfO₂, which should shift nothing, yet its vacuum step lies 0.26 ± 0.05 V from that of the stack with no layer, for an unknown cause. So the zero of these shifts is unsure by about that much, and those from the blank were mostly more negative than the measured ones.", "threshold_shift_of_all_cells_V": {"mean": -0.666, "standard_error": 0.08, "cells": 123, "mean_from_the_stack_with_no_layer": -0.394}, "r2SCAN": {"vacuum_step_hafnia_less_silica_eV": -1.763, "slab_gap_eV": 3.126, "highest_filled_state_shares": {"O": 0.95, "Si": 0.04, "Hf": 0.0, "Ca": 0.02, "Sn": 0.0}, "lowest_empty_state_shares": {"O": 0.59, "Si": 0.03, "Hf": 0.04, "Ca": 0.03, "Sn": 0.31}, "threshold_shift_V": 0.118, "largest_force_left_eV_per_angstrom": 0.097, "dopants": {"Ca": {"effective_coordination_number": 4.37, "oxygen_bond_angstrom": 2.313, "share_of_its_oxygens_on_Si": 0.65, "share_of_its_oxygens_on_Hf": 0.29}, "Sn": {"effective_coordination_number": 4.72, "oxygen_bond_angstrom": 2.027, "share_of_its_oxygens_on_Si": 0.7, "share_of_its_oxygens_on_Hf": 0.3}}, "Si_O_Si_bridges": 40, "oxygens_on_one_Si": 16, "O_O_bonds": 0}, "structure_from_the_learned_potentials": {"cell_angstrom": [10.5, 10.5, 29.0], "elements": "O Si Si O O Si Si O O Si O O Si O O O O O Si O O O O O O O O O Si O O Si O O O Si Si O O O Si O O O Si O O Si O O Si Si Si O Si O O O O Si O O Si Si Si O Si Si O O O O O O Hf O Hf Hf O O O O Hf Hf O Hf O O O O O O Hf Hf O O Hf Hf O O Hf O O Hf Hf O O O O Hf Hf O O Hf O O Hf O O O O O Hf O O Hf O Hf O Hf O O O O Hf O O O Hf O O O O Hf O Ca O O O Ca O O Ca O Ca O O Sn Ca Ca O Sn", "tags": "011101000001011010001111010101010000000011110111101000111001010111011001112211222121221112221211221122122221111211211122121212111222221211221121111111111111111111", "positions_angstrom": [[0.079, 10.281, 7.777], [9.533, 0.975, 11.68], [6.784, 0.033, 12.488], [0.954, 3.638, 9.947], [1.404, 2.57, 7.573], [6.256, 3.615, 8.974], [5.028, 10.358, 7.141], [2.867, 2.865, 5.463], [10.083, 4.404, 7.796], [9.795, 4.608, 6.185], [2.537, 8.238, 8.545], [5.651, 2.691, 10.023], [1.362, 2.436, 5.952], [10.145, 6.628, 13.568], [3.915, 8.96, 10.722], [9.0, 10.304, 5.618], [6.626, 5.143, 9.255], [5.268, 10.115, 8.72], [1.043, 3.939, 8.373], [8.203, 4.44, 5.834], [9.058, 9.129, 9.487], [7.441, 9.282, 13.363], [2.34, 9.066, 12.741], [5.859, 7.656, 9.643], [4.459, 1.349, 6.838], [1.341, 9.559, 10.157], [0.972, 0.906, 5.561], [5.57, 6.324, 14.282], [0.024, 10.211, 6.139], [7.802, 5.2, 13.393], [4.045, 9.175, 6.608], [4.745, 9.094, 16.196], [6.815, 3.069, 7.617], [0.403, 8.743, 5.618], [2.076, 5.134, 7.978], [9.358, 0.05, 8.829], [3.682, 5.298, 8.2], [0.218, 3.483, 5.424], [10.279, 6.094, 5.735], [7.656, 1.917, 5.498], [5.642, 6.147, 10.136], [0.713, 7.156, 10.467], [5.317, 3.965, 13.187], [2.016, 4.093, 12.284], [0.621, 7.326, 6.358], [4.162, 5.487, 9.756], [8.847, 0.251, 16.017], [5.352, 9.166, 10.036], [5.974, 6.036, 11.693], [2.228, 7.192, 6.148], [4.213, 7.119, 14.656], [4.264, 2.882, 6.309], [7.805, 0.562, 6.363], [8.265, 0.832, 7.908], [2.543, 9.737, 11.229], [7.914, 1.173, 12.183], [5.407, 0.655, 13.13], [6.435, 10.212, 6.359], [4.238, 3.925, 7.566], [9.453, 5.152, 13.43], [4.31, 6.599, 7.446], [9.965, 4.697, 11.92], [3.308, 7.849, 7.156], [0.645, 3.605, 11.565], [1.025, 8.138, 9.235], [9.589, 1.128, 10.042], [7.058, 3.302, 6.046], [6.202, 5.292, 13.156], [10.051, 4.22, 14.629], [5.545, 3.432, 5.429], [0.199, 7.421, 7.943], [0.013, 2.219, 12.143], [9.7, 7.193, 19.842], [3.01, 0.728, 11.644], [4.207, 3.81, 22.05], [0.325, 3.813, 23.524], [5.805, 9.107, 19.542], [3.16, 7.31, 18.31], [5.623, 5.565, 21.567], [3.093, 5.56, 21.762], [2.767, 0.309, 23.572], [2.63, 1.715, 14.278], [6.871, 2.059, 23.15], [0.62, 5.609, 19.447], [8.344, 5.56, 21.762], [6.872, 9.058, 23.15], [1.838, 1.841, 17.691], [1.738, 3.825, 19.428], [6.942, 7.522, 19.213], [8.016, 7.308, 23.574], [5.576, 3.813, 23.522], [5.62, 2.063, 21.564], [3.066, 3.814, 17.893], [1.622, 9.058, 23.152], [8.7, 7.516, 16.048], [6.995, 3.809, 19.813], [1.622, 5.559, 23.152], [4.208, 7.31, 22.051], [9.413, 9.083, 18.149], [9.792, 5.465, 17.836], [1.622, 2.059, 23.15], [0.326, 0.313, 23.523], [4.354, 5.464, 18.002], [9.459, 3.81, 22.05], [9.458, 7.312, 22.05], [0.325, 7.314, 23.526], [0.371, 2.064, 21.566], [9.985, 10.12, 12.351], [9.711, 0.464, 19.829], [8.555, 7.136, 18.025], [5.786, 5.497, 19.407], [3.094, 9.059, 21.762], [4.477, 7.296, 19.91], [8.401, 3.829, 18.372], [8.017, 0.309, 23.573], [9.734, 3.828, 19.926], [8.584, 0.554, 18.002], [4.509, 3.791, 19.913], [2.766, 7.307, 23.574], [3.093, 2.062, 21.761], [6.974, 0.158, 19.238], [8.344, 9.06, 21.762], [3.132, 0.354, 18.148], [2.768, 3.809, 23.576], [1.97, 9.017, 17.905], [9.457, 0.311, 22.049], [4.446, 0.357, 19.876], [5.769, 2.118, 19.39], [4.536, 8.734, 14.374], [4.207, 0.311, 22.049], [5.575, 0.314, 23.523], [0.373, 5.564, 21.568], [8.344, 2.061, 21.76], [5.575, 7.313, 23.525], [0.544, 9.071, 19.428], [0.372, 9.063, 21.566], [1.729, 0.299, 19.684], [2.898, 6.334, 14.232], [6.872, 5.559, 23.152], [5.622, 9.063, 21.567], [7.247, 5.444, 17.902], [7.245, 2.212, 17.879], [8.018, 3.809, 23.574], [0.627, 2.048, 19.41], [1.731, 7.35, 19.812], [1.628, 6.54, 12.341], [3.716, 10.363, 16.021], [6.353, 9.255, 16.278], [4.541, 9.123, 17.959], [9.351, 8.25, 11.494], [4.358, 2.133, 17.926], [2.22, 3.972, 16.116], [0.73, 2.304, 15.494], [4.115, 7.497, 16.285], [4.414, 2.43, 11.764], [9.786, 2.24, 17.836], [6.41, 9.805, 11.071], [8.038, 9.16, 15.22], [3.262, 3.93, 14.177], [0.67, 5.837, 15.76], [1.85, 5.892, 17.79], [3.462, 0.027, 13.754]]}, "structure_after_r2SCAN": {"cell_angstrom": [10.5, 10.5, 29.0], "elements": "O Si Si O O Si Si O O Si O O Si O O O O O Si O O O O O O O O O Si O O Si O O O Si Si O O O Si O O O Si O O Si O O Si Si Si O Si O O O O Si O O Si Si Si O Si Si O O O O O O Hf O Hf Hf O O O O Hf Hf O Hf O O O O O O Hf Hf O O Hf Hf O O Hf O O Hf Hf O O O O Hf Hf O O Hf O O Hf O O O O O Hf O O Hf O Hf O Hf O O O O Hf O O O Hf O O O O Hf O Ca O O O Ca O O Ca O Ca O O Sn Ca Ca O Sn", "tags": "011101000001011010001111010101010000000011110111101000111001010111011001112211222121221112221211221122122221111211211122121212111222221211221121111111111111111111", "positions_angstrom": [[0.079, 10.281, 7.777], [9.541, 1.004, 11.666], [6.75, 0.192, 12.349], [0.987, 3.606, 9.936], [1.404, 2.57, 7.573], [6.312, 3.618, 8.99], [5.028, 10.358, 7.141], [2.867, 2.865, 5.463], [10.083, 4.404, 7.796], [9.795, 4.608, 6.185], [2.537, 8.238, 8.545], [5.694, 2.711, 10.043], [1.362, 2.436, 5.952], [10.174, 6.662, 13.363], [3.9, 8.943, 10.723], [9.0, 10.304, 5.618], [6.637, 5.167, 9.221], [5.268, 10.115, 8.72], [1.043, 3.939, 8.373], [8.203, 4.44, 5.834], [9.057, 9.136, 9.491], [7.359, 9.436, 13.239], [2.327, 9.266, 12.715], [5.84, 7.689, 9.562], [4.459, 1.349, 6.838], [1.328, 9.577, 10.124], [0.972, 0.906, 5.561], [5.624, 6.445, 14.206], [0.024, 10.211, 6.139], [7.798, 5.296, 13.288], [4.045, 9.175, 6.608], [4.823, 9.351, 15.956], [6.815, 3.069, 7.617], [0.403, 8.743, 5.618], [2.076, 5.134, 7.978], [9.358, 0.05, 8.829], [3.682, 5.298, 8.2], [0.218, 3.483, 5.424], [10.279, 6.094, 5.735], [7.656, 1.917, 5.498], [5.654, 6.189, 10.074], [0.675, 7.187, 10.44], [5.307, 4.097, 13.05], [1.981, 4.202, 12.238], [0.621, 7.326, 6.358], [4.172, 5.485, 9.757], [8.908, 0.6, 15.74], [5.331, 9.175, 10.017], [5.994, 6.185, 11.627], [2.228, 7.192, 6.148], [4.297, 7.323, 14.493], [4.264, 2.882, 6.309], [7.805, 0.562, 6.363], [8.265, 0.832, 7.908], [2.548, 9.807, 11.159], [7.926, 1.287, 12.072], [5.396, 0.866, 12.969], [6.435, 10.212, 6.359], [4.238, 3.925, 7.566], [9.432, 5.206, 13.286], [4.31, 6.599, 7.446], [9.881, 4.643, 11.804], [3.308, 7.849, 7.156], [0.634, 3.625, 11.537], [1.016, 8.157, 9.213], [9.65, 1.123, 10.032], [7.058, 3.302, 6.046], [6.207, 5.407, 13.063], [9.995, 4.329, 14.528], [5.545, 3.432, 5.429], [0.199, 7.421, 7.943], [0.069, 2.217, 12.147], [9.65, 7.517, 19.539], [3.046, 0.811, 11.448], [4.154, 4.144, 21.75], [0.272, 4.147, 23.225], [5.794, 9.433, 19.256], [3.116, 7.63, 18.043], [5.57, 5.899, 21.268], [3.04, 5.894, 21.462], [2.714, 0.643, 23.273], [2.675, 1.952, 14.038], [6.818, 2.393, 22.851], [0.568, 5.929, 19.164], [8.292, 5.894, 21.463], [6.819, 9.393, 22.851], [1.806, 2.132, 17.436], [1.678, 4.139, 19.174], [6.905, 7.834, 18.94], [7.964, 7.643, 23.275], [5.523, 4.147, 23.223], [5.567, 2.397, 21.265], [3.022, 4.117, 17.665], [1.569, 9.392, 22.852], [8.791, 7.808, 15.766], [6.942, 4.138, 19.497], [1.569, 5.893, 22.853], [4.156, 7.644, 21.752], [9.355, 9.412, 17.87], [9.752, 5.782, 17.55], [1.569, 2.393, 22.851], [0.273, 0.647, 23.224], [4.313, 5.764, 17.733], [9.406, 4.144, 21.751], [9.405, 7.646, 21.751], [0.272, 7.649, 23.227], [0.318, 2.398, 21.267], [9.922, 10.15, 12.398], [9.666, 0.791, 19.535], [8.51, 7.447, 17.732], [5.751, 5.832, 19.106], [3.041, 9.393, 21.463], [4.436, 7.629, 19.622], [8.353, 4.151, 18.058], [7.964, 0.643, 23.274], [9.67, 4.164, 19.629], [8.534, 0.888, 17.725], [4.452, 4.105, 19.62], [2.714, 7.641, 23.275], [3.04, 2.396, 21.462], [6.94, 0.503, 18.989], [8.291, 9.395, 21.463], [3.104, 0.653, 17.881], [2.715, 4.143, 23.276], [1.934, 9.338, 17.613], [9.404, 0.645, 21.75], [4.404, 0.678, 19.587], [5.731, 2.438, 19.091], [4.656, 8.921, 14.173], [4.154, 0.645, 21.75], [5.522, 0.648, 23.224], [0.32, 5.899, 21.268], [8.291, 2.395, 21.461], [5.522, 7.647, 23.226], [0.503, 9.395, 19.132], [0.319, 9.397, 21.267], [1.693, 0.607, 19.414], [2.981, 6.536, 14.078], [6.819, 5.893, 22.852], [5.569, 9.397, 21.268], [7.203, 5.776, 17.599], [7.199, 2.527, 17.584], [7.965, 4.143, 23.275], [0.584, 2.362, 19.127], [1.68, 7.684, 19.537], [1.702, 6.62, 12.228], [3.775, 10.606, 15.734], [6.441, 9.542, 16.122], [4.523, 9.448, 17.695], [9.323, 8.255, 11.484], [4.327, 2.443, 17.632], [2.148, 4.23, 15.91], [0.682, 2.474, 15.225], [4.179, 7.763, 16.1], [4.225, 2.655, 11.622], [9.746, 2.555, 17.557], [6.394, 9.868, 10.995], [8.132, 9.472, 15.003], [3.322, 4.124, 14.097], [0.622, 6.038, 15.544], [1.821, 6.198, 17.536], [3.5, 0.243, 13.589]]}, "run_times": ["melt and quench of 2 cells with the learned potential PET-MAD, 64 runs (162 atoms): 1,901 to 6,134 s each on 4 vCPUs (AMD EPYC, Intel Xeon).", "r²SCAN relaxation, 128 runs (162 atoms): 123 to 1,045 s each on 16 vCPUs (AMD EPYC, Intel Xeon).", "HSE06 single point, 4 runs (162 atoms): 644 to 1,051 s each on 16 vCPUs (Intel Xeon)."]}